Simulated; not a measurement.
{"formula": "K2Zn2O3", "space_group": "P2_1/c", "property": "effective masses", "method": {"name": "r²SCAN without spin–orbit coupling or phonons, as the bare bands' conductivity masses, averaged over each edge's carriers at 300 K", "program": "The DFT code and BoltzTraP2 26.3.1", "known_error": "In our tests against HSE06 with spin–orbit coupling, r²SCAN's mean masses were 8% off for the electrons of 12 semiconductors and 13% off for the holes of nine, which were mostly too light."}, "notes": ["A carrier's mass is the harmonic mean over directions.", "The distance to the next band is the least at one k-point, among the states within 0.1 eV of the edge.", "The remaining notes are on the crystal's structure and ground state.", "The gap of an oxide of Zn, Cd, In or tetravalent Sn in r²SCAN is often half the real one."], "caution": "The crystal's structure or ground state is in some doubt; see the notes after the results.", "structure": {"cell": {"a": 5.832, "b": 6.155, "c": 6.328, "beta": 114.26}, "sites": [["K", "4e", 0.1844, 0.1304, 0.4265], ["Zn", "4e", 0.3334, 0.6123, 0.5738], ["O", "2a", 0, 0, 0], ["O", "4e", 0.4104, 0.6396, 0.2929]], "relaxed_in": "r²SCAN", "starting_structure": "a calculated one from the Materials Project"}, "values": {"electron_mass_mₑ": 0.3, "electron_masses_by_direction_mₑ": {"along b": 0.28, "at 11° from [10−1]": 0.29, "at 6° from [101]": 0.33}, "electron_density_of_states_mass_mₑ": 0.29, "effective_density_of_conduction_states_at_300_K_per_cm3": 3.9e+18, "conduction_bottom_at": "Γ", "distance_to_the_next_conduction_band_eV": 3.8, "hole_mass_mₑ": 1.3, "hole_masses_by_direction_mₑ": {"at 5° from the normal to the bc plane": 0.6, "along b": 1.9, "at 5° from c": 5.4}, "hole_density_of_states_mass_mₑ": 1.8, "effective_density_of_valence_states_at_300_K_per_cm3": 5.9e+19, "valence_top_at": "Γ", "distance_to_the_next_valence_band_eV": 0.06}, "ground_state": {"method": "r²SCAN", "program": "dft", "energy_above_hull_meV_per_atom": 1, "magnetic_order": "none"}, "notes_on_the_results": {"notes": ["The remaining notes are on the crystal's structure and ground state.", "Learned potentials relaxed some other structures of this formula and put them higher, and DFT didn't calculate them, so one may still be lower."]}, "run_times": {"this_property": ["r²SCAN single point with band energies, 5 runs (14 atoms, 48 k-points): from 4 s (bands at 81 k-points) to 15 s (bands at 281 k-points) on 16 vCPUs, summing to 58 s.", "BoltzTraP2, band interpolation and Boltzmann transport (14 atoms, 5 bands, 593 irreducible k-points): 7 s on 4 vCPUs (Intel Xeon).", "Together these used 16 vCPU-minutes."]}}